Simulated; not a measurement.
{"formula": "Ac2CuCoO6", "space_group": "C2/m", "property": "magnetic ground state among collinear orders", "method": {"name": "r²SCAN+U (U = 3 eV on Cu and 2.3 eV on Co)", "program": "dft", "known_error": "On oxides and halides with a U in our tests, it told rightly whether a magnet has a net moment or is an antiferromagnet in 158 of 184, missed measured ordered moments by 0.3 μB on average, and gave an order to 10 of 11 that really have none."}, "notes": ["The moments are spins alone, and a site's is that within a sphere whose radius is about 0.4 of its atom's shortest bond.", "A label such as O1 counts that element's sites, in the structure's order.", "The values with spin–orbit coupling rest on a further run, with no atom moved and the spins started along c. All the others leave it out.", "In our tests on ten oxides and oxychlorides of divalent Cu, the gap in r²SCAN with a U missed measured ones by 0.4 eV on average, and was from 1.0 too narrow to 0.4 too wide.", "Where Cu is beyond divalent, the gap and the moments can be false: r²SCAN with a U gave both to LaCuO₃, whose films are paramagnetic metals (Wang et al., arXiv:2504.07369, 2025)."], "caution": "Some of these results are doubtful; see the notes after them.", "values": {"magnetic_order": "ferrimagnetic", "kind_of_order_is_decided_in_this_method": true, "net_moment_μB_per_formula_unit": 2.0, "magnetisation_T": 0.19, "site_moments_μB": {"Cu": -0.85, "Co": 2.76, "O1": 0.03, "O2": -0.05}, "with_spin_orbit": {"sizes_of_spin_moments_μB": {"Cu": 0.84, "Co": 2.75}, "net_spin_moment_μB_per_formula_unit": 2.0}, "without_it_on_the_same_k_points": {"sizes_of_spin_moments_μB": {"Cu": 0.85, "Co": 2.75}, "net_spin_moment_μB_per_formula_unit": 2.0}, "list_of_orders": [{"order": "parallel spins on Co with Cu opposed", "energy_meV_per_magnetic_atom": 0}, {"order": "spins opposed in 1/4 of the Co–Co pairs at 5.54 Å and 1/4 at 5.62 Å", "energy_meV_per_magnetic_atom": 102}, {"order": "parallel spins on Co with Cu and the smaller Co opposed (0.3 to 2.7 μB on Co)", "energy_meV_per_magnetic_atom": 106}, {"order": "spins opposed in half of the Co–Co pairs at 5.54 Å and all at 5.62 Å", "energy_meV_per_magnetic_atom": 140}, {"order": "spins opposed in all of the Co–Co pairs at 5.54 Å and none at 5.62 Å", "energy_meV_per_magnetic_atom": 158}]}, "structure": {"cell": {"a": 9.546, "b": 5.614, "c": 5.621, "beta": 125.97}, "sites": [["Cu", "2a", 0, 0, 0], ["Co", "2d", 0, 0.5, 0.5], ["Ac", "4i", 0.25, 0, 0.7503], ["O", "4i", 0.2565, 0, 0.2797], ["O", "8j", 0.0118, 0.2493, 0.7625]], "relaxed_in": "r²SCAN+U (U = 3 eV on Cu and 2.3 eV on Co)", "starting_structure": "a calculated one from the Alexandria database"}, "ground_state": {"method": "r²SCAN+U", "program": "dft", "energy_above_hull_meV_per_atom": 0}, "notes_on_the_results": {"notes": ["By their coarse meshes of k-points, the list's energies can be several meV off.", "Spins are opposed in all of the Co–Cu pairs at 3.86 Å and in all at 3.97 Å. The pairs that O bridges at over 140° are Co–O–Cu at 3.86 Å (172°) and 3.97 Å (175°), all opposed.", "This is the lowest state found from 21 collinear starts. The list's distances and energies, per Cu or Co atom, are from rougher runs with fewer k-points, on the structure relaxed from parallel spins. With the two compared states relaxed and with the full k-points, the best other state of short period whose large spins aren't parallel (spins opposed in half of the pairs at 5.54 Å and all at 5.62 Å) lies 127 meV per Cu or Co atom higher. An order that turns over less often, as with two layers up and two down, or unevenly, as with one spin in four, lies closer to parallel spins, at +101 meV per Cu or Co atom with the full k-points, but isn't counted as the best other state. The list leaves out further states, from +110 up.", "In its magnetic order, a distortion strains the crystal by up to 0.2% and shifts atoms by up to 0.09 Å, which is averaged out in the structure that is given.", "The electrons with a U may settle in several states, and this is the lowest that a search found in this cell."]}}